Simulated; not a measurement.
{"formula": "LaAuO", "space_group": "P4/nmm", "property": "doping limits", "method": {"name": "r²SCAN supercells of the charged native defects, at one k-point, corrected for their size, and set against HSE06's band edges", "program": "VASP 6.6.1, with our DFT code for the band edges and the permittivity, and pydefect 0.10.1 for the correction", "known_error": "Where two crystals' limits differed by 0.75 eV or more, the one with the lower value had reached the higher measured carrier density in 26 of 26 p-type pairs, mostly against three oxides, and 36 of 47 n-type ones, and in wide gaps the limits can be too hopeful by 0.7 eV or more."}, "notes": ["The limits are from vacancies of La, Au and O; interstitial La, Au and O; the antisites La on Au, La on O, Au on La, Au on O, O on La and O on Au. Net charges are in brackets, with any spin. The elements' usual charges are no guide here, so each is taken with its electrons paired at growing charges of both signs, up to one that is too great for it, and beyond 4 only as far as its ions' full charges lead. One that involves only La keeps its usual charge, though. Unpaired electrons are tried where one of those states has a level for them. A listed state needn't be the defect's stable one anywhere in the gap, and at a high charge may include carriers that the host traps beside it. A defect that rebuilds its bonds in a way that wasn't calculated may cost less, which would make a limit too hopeful. The supercell has 48 atoms, and its images lie 11.1 Å apart. There, at one mean-value k-point, away from Γ, VASP relaxed 88 defect structures with PBEsol, and then, with r²SCAN, each defect's best at each charge that it held. A relaxation stops, often at its first step in the second functional, once it is predicted to gain under 4 meV more in the first or 8 meV in the second, and that gain is counted. One that runs out of steps may have up to 50 meV left. The size correction (after Kumagai and Oba) uses a static permittivity of 19 to 27 by axis.", "A limit is the Fermi level at which the first of these native defects costs nothing, and says nothing of whether a dopant dissolves or is shallow."], "caution": "Some of these results are doubtful; see the notes after them.", "values": {"host_band_gap_eV": 0.38, "p_type_limit_above_valence_band_eV": null, "n_type_limit_below_conduction_band_eV": -0.81, "growth_for_these_limits": "the best for each doping"}, "structure": {"origin_choice": 2, "cell": {"a": 4.05, "c": 7.562}, "sites": [["La", "2c", 0.25, 0.25, 0.1633], ["Au", "2c", 0.25, 0.25, 0.587], ["O", "2a", 0.75, 0.25, 0]], "relaxed_in": "r²SCAN", "starting_structure": "a calculated one, made by putting other elements into a structure from the Materials Project or the Crystallography Open Database and relaxing it with the learned potential PET-OMat"}, "ground_state": {"method": "r²SCAN", "program": "our DFT code", "energy_above_hull_meV_per_atom": 0, "magnetic_order": "none"}, "notes_on_the_results": {"notes": ["The perfect crystal gains by a distortion that a defect or a carrier set off in another calculation, so it is probably unstable at 0 K, and these numbers are for the undistorted form.", "Aligned by the mean electrostatic potential, HSE06's valence-band top lies 0.01 eV below r²SCAN's, and its conduction-band bottom 0.12 eV below r²SCAN's, whose gap is 0.49 eV with the supercell's settings. These values leave out spin–orbit coupling, which narrows the ground state's gap by 0.04 eV. The chemical potentials are bounded by the crystal's competing phases, calculated in our DFT code with r²SCAN at 0 K, and by O₂ at 1000 K and 1 bar, with free energies from CODATA and the NIST-JANAF tables. Any lower form of its own formula is ignored.", "p-type limit: not settled, since the whole cell rearranged around interstitial O (2+), interstitial O (4+), Au on O (3+) and O on Au (3+), which might pin first. The structures that did settle put it at 0.18 eV or more, counted from the valence-band top into the gap. With the Fermi level at that value, the Au vacancy (+) costs nothing. This is with chemical potentials, counted from the elements at 0 K, of −2.85 eV for La, −0.13 eV for Au and −4.24 eV for O, in equilibrium with solid La₂O₃ from the Materials Project and solid La₁₄Au₅₁ from the Materials Project.", "In that growth, with the Fermi level at the valence-band top, the formation energies, in the order in which the donors would pin it, are −0.18 eV for the Au vacancy (+), −0.12 eV for interstitial Au (+), −0.13 eV for interstitial Au (2+, spin 1/2), −0.11 eV for the Au vacancy (3+), −0.03 eV for interstitial Au (3+), 0.05 eV for the O vacancy (2+), 2.36 eV for La on Au (4+), 2.21 eV for La on Au (3+, spin 1/2), 2.83 eV for interstitial La (3+), 2.75 eV for La on Au (2+), 2.79 eV for interstitial La (2+, spin 1/2), 6.14 eV for Au on La (4+), 6.06 eV for Au on La (3+, spin 1/2), 2.68 eV for O on Au (+), 5.78 eV for Au on La (2+) and 5.88 eV for Au on La (+, spin 1/2). Where a defect costs more at a greater charge, by these energies it never takes that charge with the Fermi level in the gap. For the O vacancy (4+), a lower form of interstitial La (3+), La on O (5+), a lower form of Au on La (2+), a lower form of Au on La (4+), Au on O (+), O on La (+), O on La (3+) and a lower form of O on Au (+) there is only a rough estimate from PBEsol, by which each would pin the Fermi level later. Around the Au vacancy (+), its 4 nearest Au (at first 3.15 Å away) move about 0.05 Å outwards, its 5 nearest La (at first 3.20 to 3.43 Å away) move about 0.05 Å outwards, and its 4 nearest O (at first 3.72 Å away) move about 0.05 Å inwards.", "n-type limit: −0.81 eV, counted from the conduction-band bottom into the gap, and so inside the band. Only with the Fermi level there would interstitial Au (−) cost nothing. This is in the growth that favours n-type doping most, with chemical potentials, counted from the elements at 0 K, of −1.49 eV for La, −0.58 eV for Au and −5.14 eV for O, in equilibrium with solid La₂O₃ from the Materials Project and solid LaAu₂ from the Materials Project.", "In that growth, with the Fermi level at the conduction-band bottom, the formation energies, in the order in which the acceptors would pin it, are 0.81 eV for interstitial Au (−), 4.04 eV for interstitial O (2−), 6.85 eV for the La vacancy (3−), 3.09 eV for O on Au (−), 3.57 eV for interstitial O (−, spin 1/2) and 7.25 eV for Au on La (2−). Where a defect costs more at a greater charge, by these energies it never takes that charge with the Fermi level in the gap. For O on La (−) and O on La (3−) there is only a rough estimate from PBEsol, by which each would pin the Fermi level later. Interstitial Au (−) has 4 Au at 2.70 to 2.73 Å and 3 La at 3.21 Å, and 3 Au atoms have moved 0.6 to 0.8 Å away from it.", "La on O (+), La on O (3+), the Au vacancy (−), the O vacancy (2−), the O vacancy (−), interstitial Au (3−), interstitial Au (2−), interstitial O (4−), interstitial O (3−), La on Au (2−), La on Au (−), La on O (−), Au on La (4−), Au on La (3−), Au on O (−), O on La (5−), O on Au (3−) and O on Au (2−) are left out, since each doesn't hold that charge here, and gives electrons to the conduction band or to distant atoms. A hole or an electron in a wide orbital that is made of a band's own states is taken to move with that band's edge from r²SCAN to HSE06. The formation energies above include that change, which is −0.12 eV for interstitial La (2+, spin 1/2), 0.01 eV for interstitial Au (3+), 0.01 eV for interstitial Au (2+, spin 1/2), 0.01 eV for Au on La (3+, spin 1/2), −0.25 eV for interstitial Au (−), −0.25 eV for interstitial O (2−) and −0.12 eV for interstitial O (−, spin 1/2). Far inside a band, a charge state that wasn't calculated can form first. So may one that the defect doesn't hold at the band's edge. Such a limit can therefore be too hopeful, by up to about 1 eV.", "The remaining notes are on the crystal's structure and ground state.", "In r²SCAN, a gap as narrow as this crystal's is often half the real one, or less."]}, "run_times": {"this_property": ["Our DFT code, r²SCAN single point (6 atoms, 64 k-points): 5 s on 4 vCPUs (Intel Xeon 6975P-C).", "Our DFT code, HSE06 single point with band energies (6 atoms, 128 k-points, bands at 3 k-points): 47 s on 16 vCPUs (AMD EPYC).", "Our DFT code, r²SCAN single point with band energies (6 atoms, 144 k-points, bands at 4 k-points): 7 s on 4 vCPUs (AMD EPYC).", "Our DFT code, r²SCAN DFPT Γ-point phonons, permittivity and Born charges with their ground state (6 atoms, 192 k-points, 1,183-point k-mesh for the density and further k-points of its own for the field's response): 78 s on 4 vCPUs (Intel Xeon 6975P-C).", "pydefect, finite-size charge corrections, 110 runs: 1 to 6 s each on 4 vCPUs, summing to 3.9 min.", "Its runs, timed or not, include those on the perfect crystal, and any on an element, but not those behind its hull of competing phases."]}}